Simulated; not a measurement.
{"formula": "Zr2InN", "space_group": "P6_3/mmc", "property": "dilute substitutional solute", "of": {"solute": "O", "on_the_site_of": "N"}, "method": {"name": "r²SCAN supercell, relaxed in a fixed cell and corrected for its strain", "program": "dft", "known_error": "In pure non-magnetic metals, plain r²SCAN missed 22 measured heats of solution by 0.13 eV on average and up to 0.5, 32 changes of volume by 0.6 Å³ and up to 3.8, with transition metals' the worst, and 18 bindings with a vacancy by 0.07 eV and up to 0.2, and all three heats at saturation were 0.3 to 0.7 eV too high; no compound was checked."}, "notes": ["One atom of O took the place of one of N in a supercell of 72 atoms that repeats every 9.9 Å, and the atoms were relaxed in the fixed cell.", "Only the kinds of vacancy beside the solute were calculated, and the host's commonest may be another."], "structure": {"cell": {"a": 3.29, "c": 14.915}, "sites": [["Zr", "4f", "1/3", "2/3", 0.5839], ["In", "2c", "1/3", "2/3", 0.25], ["N", "2a", 0, 0, 0]], "relaxed_in": "r²SCAN", "starting_structure": "a calculated one from the Materials Project"}, "values": {"replaces": "N", "heat_of_solution_from_its_element_eV": -4.65, "chemical_potential_of_the_replaced_atom_for_that_heat_from_its_element_eV": -3.62, "heat_of_solution_at_saturation_eV": 0.76, "change_of_volume_Å3_per_solute_atom": -0.7, "strongest_binding_with_a_neighbouring_vacancy_that_is_not_rare_at_that_chemical_potential_eV": 0.18, "that_vacancy_is_of": "N"}, "ground_state": {"method": "r²SCAN", "program": "dft", "energy_above_hull_meV_per_atom": 0, "magnetic_order": "none"}, "notes_on_the_results": {"notes": ["Its heat of solution on N is −4.65 eV, counted from O₂ molecules, so dissolving it gives off heat. That is for the growth of the host that favours the solute most, with a chemical potential, counted from the element at 0 K, of −3.62 eV for N, in equilibrium with solid ZrIn from the Materials Project and solid Zr₃InN (structure by analogy). At saturation the heat on N is 0.76 eV, with chemical potentials, counted from the elements at 0 K, of −5.41 eV for O and −3.62 eV for N, in equilibrium with solid ZrIn from the Materials Project, solid ZrO₂ from the Materials Project and solid Zr₃InN (structure by analogy). That heat depends on how stable solid Zr₃InN really is, for which only a predicted structure was used. The higher the heat at saturation, the less dissolves there. The other elements' sites weren't calculated, and may be cheaper.", "Relaxing moves the nearest atoms: 6 Zr by 0.03 Å outwards. The O stays on the site, and as nearest neighbours has 6 Zr at 2.31 Å. By the cell's stress and the host's bulk modulus, each atom of O would shrink the crystal by 0.7 Å³, or 4% of a mean atom's volume. This state has no moments, and no run started with one on the solute.", "Its binding energy with a vacancy of N at 3.29 Å is 0.18 eV, so they attract. There the O, which is on N, moves 0.06 Å away from the empty site. With other neighbours it is 0.68 eV for Zr at 2.27 Å. Each is counted from the solute and the vacancy in cells of their own, with every cell corrected for its strain. A lone vacancy takes 0.97 eV on N and 2.45 eV on Zr, in the growth for which the heat of solution is given. A kind that takes over 0.3 eV more than the cheapest is rare, and its binding doesn't count.", "No site between the atoms was calculated. Each cell was relaxed again after the O, or a lone vacancy's neighbour, had been pushed 0.3 Å off its place, so that no symmetry could hold it. That gained no more than 0.02 eV. A lower form may still have been missed. Zero-point motion and the entropy of vibrations are left out."]}, "run_times": {"this_property": ["Choice of a supercell: 2 s on 16 vCPUs (AMD EPYC).", "r²SCAN single point, 3 runs (8 atoms, 1,296 k-points): 12 to 18 s each on 4 vCPUs (AMD EPYC), summing to 43 s.", "r²SCAN single point, 10 runs: from 50 s (72 atoms, 18 k-points, spin-polarised) to 4.6 min (71 atoms, 144 k-points) on 16 vCPUs (AMD EPYC), summing to 21 min.", "r²SCAN relaxation in a fixed cell, 15 runs (18 k-points): from 24 s (72 atoms, 3 steps) to 2.1 min (71 atoms, 5 steps) on 16 vCPUs (AMD EPYC), summing to 19 min.", "Together these used 11 vCPU-hours.", "Its runs, timed or not, include those on the perfect crystal, but not any shared ones behind its elements' energies and its competing phases."]}}